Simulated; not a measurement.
{"formula": "Sc2In2S", "space_group": "R-3m", "property": "relaxed structure and formation energy", "method": {"name": "r²SCAN", "program": "dft", "known_error": "On compounds other than oxides and halides in our tests, it missed measured formation enthalpies by 0.06 eV per atom and volumes by 1.6% on average. Its competing phases and elements may have used any of our builds. Put on one zero, their energies agreed within 0.13 meV per atom in nine of ten, but about one magnetic run in fifty ended in another state."}, "notes": ["A learned potential took the relaxation's first steps, and DFT finished it. No distortion of lower symmetry was looked for, except any that an order of spins or orbitals brings, so the crystal may be unstable against one.", "The hull is built from a list of measured and predicted phases of these elements, in the same method. Most of those were relaxed by a learned potential and then loosely by DFT, which in a few left the potential's cell as it was.", "In our tests the cohesive energies of 22 transition metals missed by 0.4 eV per atom on average, and a compound carries its elements' errors in proportion.", "The states at the Fermi level are averaged over about 0.1 eV.", "The formation energy is relative to hcp Sc (ferromagnetic in r²SCAN, unlike the real metal; the moments lower that metal by about 40 meV per Sc atom), tetragonal In and orthorhombic S₈.", "Our list of phases has no other structure of this formula, so none was compared."], "structure": {"cell": {"a": 3.526, "c": 31.459}, "sites": [["Sc", "6c", 0, 0, 0.2857], ["In", "6c", 0, 0, 0.4552], ["S", "3a", 0, 0, 0]], "relaxed_in": "r²SCAN", "before_relaxation": {"source": "a calculated one from the Alexandria database", "space_group": "R-3m", "cell": {"a": 3.524, "c": 31.766}, "sites": [["Sc", "6c", 0, 0, 0.286], ["In", "6c", 0, 0, 0.455], ["S", "3a", 0, 0, 0]]}}, "values": {"formation_energy_eV_per_atom": -1.026, "energy_above_hull_meV_per_atom": 103, "cohesive_energy_eV_per_atom": 4.19, "band_gap_eV": 0.0, "states_at_fermi_level_per_eV_per_atom": 0.56, "unenhanced_sommerfeld_coefficient_mJ_per_K2_per_mol_of_atoms": 1.32, "density_g_per_cm3": 5.17, "volume_Å3_per_atom": 22.58, "magnetic_order": "none", "dimensions_of_bonding": 3, "is_polar": false, "nearest_neighbours_Å": {"Sc–S": 2.53, "In–In": 2.82}, "neighbours": {"Sc": "3 S at 2.53 Å, 3 In at 3.10 Å and 9 Sc (6 at 3.53 and 3 at 3.62 Å)", "In": "7 In (1 at 2.82 and 6 at 3.53 Å) and 3 Sc at 3.10 Å", "S": "6 Sc at 2.53 Å [SSc₆ octahedron]"}, "lowest_mixture_of_other_formulas": [{"formula": "ScIn2", "space_group": "Cmmm", "share_of_atoms": 0.6, "formation_energy_eV_per_atom": -0.467, "structure_is_from": "the Materials Project"}, {"formula": "ScS", "space_group": "P6_3/mmc", "share_of_atoms": 0.4, "formation_energy_eV_per_atom": -2.123, "structure_is_by_analogy": true}], "energy_above_that_mixture_meV_per_atom": 103}, "notes_on_the_results": {"notes": ["Through its 3 S, Sc shares edges with 3 Sc, and corners with 9 Sc (Sc–S–Sc 88 to 180°). That count leaves out In.", "No lower state came from starting with parallel or opposed spins. The first, coarse run had moments, which died in the relaxation."]}, "run_times": {"relaxation_and_ground_state": ["The learned potential PET-MAD, first guess at the structure, which DFT may not use (5 atoms): 9 s on 4 vCPUs (AMD EPYC).", "r²SCAN single point, 10 runs: from 6 s (5 atoms, 392 k-points, light settings) to 12 s (10 atoms, 196 k-points, spin-polarised, light settings) on 4 vCPUs (AMD EPYC), summing to 91 s.", "r²SCAN single point, 2 runs (10 atoms, 196 k-points, spin-polarised, light settings): 8 to 13 s each on 16 vCPUs.", "r²SCAN relaxation, 2 runs (5 atoms): 8 s (784 k-points, 4 steps) and 16 s (432 k-points, spin-polarised, 5 steps) on 16 vCPUs.", "r²SCAN single point with band energies (5 atoms, 432 k-points, bands at 208 k-points): 12 s on 4 vCPUs (AMD EPYC).", "Together these used 19 vCPU-minutes."]}}